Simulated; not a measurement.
{"formula": "Ba2Cu2HfS5", "space_group": "C2/m", "property": "infrared spectrum", "method": {"name": "r²SCAN, from the harmonic vibrations at Γ and the Born charges", "program": "dft", "known_error": "In our tests of r²SCAN on 200 measured infrared and Raman lines of 41 crystals, half of the frequencies were within 1.6% and nine in ten within 7%, soft ones worst, but no intensity was compared with a measurement."}, "notes": ["By symmetry, the optical modes are 8Ag + 4Bg, seen in Raman spectra alone; and 5Au + 10Bu, seen in infrared spectra alone.", "Only a few kinds of bond are examined in naming a mode's motion, so it may also stretch others.", "The lines are at their harmonic, transverse frequencies. Stability away from Γ wasn't calculated. Intensities are areas, averaged over directions and for a mole of the formula as it's written. A relative one has the largest as 100, and is null where symmetry forbids the line. Brackets give the direction of the field that is absorbed. Only the main shares of the kinetic energy are given.", "The values leave out spin–orbit coupling.", "The remaining notes are on the crystal's structure and ground state.", "r²SCAN puts Cu's and Ag's filled d levels too high, so such a compound's gap is typically 0.6 to 1.1 eV too narrow, and can close."], "caution": "Some of these results are doubtful; see the notes after them.", "values": {"infrared_active_lines": 15, "strongest_line_cm-1": 120, "its_intensity_km_per_mol": 971, "total_intensity_km_per_mol": 3588, "highest_polar_longitudinal_frequency_cm-1": 337, "lines": [{"frequency_cm-1": 40, "symmetry": "Au (∥ b)", "relative_intensity": 14, "raman_active": false, "kinetic_energy": "Hf 70%, Cu 15%"}, {"frequency_cm-1": 63, "symmetry": "Ag", "relative_intensity": null, "raman_active": true, "kinetic_energy": "Ba 77%, Cu 17%"}, {"frequency_cm-1": 66, "symmetry": "Bu (⊥ b)", "relative_intensity": 9, "raman_active": false, "kinetic_energy": "Ba 55%, Cu 17%"}, {"frequency_cm-1": 69, "symmetry": "Bg", "relative_intensity": null, "raman_active": true, "kinetic_energy": "Cu 54%, Ba 35%"}, {"frequency_cm-1": 73, "symmetry": "Au (∥ b)", "relative_intensity": 2, "raman_active": false, "kinetic_energy": "Cu 51%, Ba 37%"}, {"frequency_cm-1": 91, "symmetry": "Bg", "relative_intensity": null, "raman_active": true, "kinetic_energy": "Ba 64%, Cu 33%"}, {"frequency_cm-1": 92, "symmetry": "Bu (⊥ b)", "relative_intensity": 11, "raman_active": false, "kinetic_energy": "Ba 41%, Hf 39%, S 19%"}, {"frequency_cm-1": 102, "symmetry": "Bu (⊥ b)", "relative_intensity": 6, "raman_active": false, "kinetic_energy": "Cu 62%, Hf 29%"}, {"frequency_cm-1": 103, "symmetry": "Ag", "relative_intensity": null, "raman_active": true, "kinetic_energy": "Cu 47%, Ba 45%"}, {"frequency_cm-1": 108, "symmetry": "Ag", "relative_intensity": null, "raman_active": true, "kinetic_energy": "Ba 66%, Cu 31%"}, {"frequency_cm-1": 108, "symmetry": "Bu (⊥ b)", "relative_intensity": 6, "raman_active": false, "kinetic_energy": "Cu 52%, Hf 21%"}, {"frequency_cm-1": 120, "symmetry": "Au (∥ b)", "relative_intensity": 100, "raman_active": false, "kinetic_energy": "S 89%"}, {"frequency_cm-1": 149, "symmetry": "Ag", "relative_intensity": null, "raman_active": true, "kinetic_energy": "Cu 86%"}, {"frequency_cm-1": 192, "symmetry": "Au (∥ b)", "relative_intensity": 24, "raman_active": false, "kinetic_energy": "S 88%"}, {"frequency_cm-1": 200, "symmetry": "Bu (⊥ b)", "relative_intensity": 85, "raman_active": false, "kinetic_energy": "S 70%, Hf 25%"}, {"frequency_cm-1": 206, "symmetry": "Bu (⊥ b)", "relative_intensity": 9, "raman_active": false, "kinetic_energy": "S 80%"}, {"frequency_cm-1": 208, "symmetry": "Bg", "relative_intensity": null, "raman_active": true, "kinetic_energy": "S 100%"}, {"frequency_cm-1": 219, "symmetry": "Ag", "relative_intensity": null, "raman_active": true, "kinetic_energy": "S 86%", "motion": "stretches Cu–S"}, {"frequency_cm-1": 231, "symmetry": "Bu (⊥ b)", "relative_intensity": 91, "raman_active": false, "kinetic_energy": "S 76%"}, {"frequency_cm-1": 262, "symmetry": "Ag", "relative_intensity": null, "raman_active": true, "kinetic_energy": "S 98%"}, {"frequency_cm-1": 264, "symmetry": "Bu (⊥ b)", "relative_intensity": 0, "raman_active": false, "kinetic_energy": "S 93%"}, {"frequency_cm-1": 271, "symmetry": "Ag", "relative_intensity": null, "raman_active": true, "kinetic_energy": "S 97%"}, {"frequency_cm-1": 278, "symmetry": "Bg", "relative_intensity": null, "raman_active": true, "kinetic_energy": "S 87%", "motion": "stretches Cu–S"}, {"frequency_cm-1": 281, "symmetry": "Au (∥ b)", "relative_intensity": 9, "raman_active": false, "kinetic_energy": "S 86%", "motion": "stretches Cu–S"}, {"frequency_cm-1": 289, "symmetry": "Bu (⊥ b)", "relative_intensity": 0, "raman_active": false, "kinetic_energy": "S 93%", "motion": "stretches Cu–S"}, {"frequency_cm-1": 321, "symmetry": "Ag", "relative_intensity": null, "raman_active": true, "kinetic_energy": "S 98%"}, {"frequency_cm-1": 334, "symmetry": "Bu (⊥ b)", "relative_intensity": 4, "raman_active": false, "kinetic_energy": "S 92%", "motion": "stretches Cu–S"}]}, "structure": {"cell": {"a": 13.672, "b": 3.939, "c": 9.189, "beta": 116.07}, "sites": [["Ba", "4i", 0.1782, 0, 0.702], ["Cu", "4i", 0.4488, 0, 0.7079], ["Hf", "2a", 0, 0, 0], ["S", "2d", 0, 0.5, 0.5], ["S", "4i", 0.1417, 0, 0.2961], ["S", "4i", 0.3918, 0, 0.0536]], "relaxed_in": "r²SCAN", "starting_structure": "a calculated one, made by putting other elements into a structure from the Materials Project or the Crystallography Open Database and relaxing it with the learned potential PET-OMat"}, "ground_state": {"method": "r²SCAN", "program": "dft", "energy_above_hull_meV_per_atom": 0, "magnetic_order": "none"}, "notes_on_the_results": {"notes": ["The second strongest line, at 231 cm⁻¹, is 91% as strong as the strongest, so a small error could make them change places.", "The Born charges, as means over directions and each element's atoms, are 2.96 for Ba, 0.37 for Cu, 5.05 for Hf and −2.34 for S. A line's dipole needn't follow from the mean Born charges, since their principal values run from 2.49 to 3.81 for Ba, from 0.08 to 0.75 for Cu, from 2.52 to 7.00 for Hf and from −3.49 to −1.57 for S."]}, "run_times": {"this_property": ["r²SCAN DFPT Γ-point phonons, permittivity and Born charges with their ground state (10 atoms, 200 k-points, further k-points of its own for the field's response): 3.5 min on 16 vCPUs (Intel Xeon)."]}}